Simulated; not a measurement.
{"step": "AlI3* → AlI2* + I*", "covered_by": "Cl*, 7 in the cell, or 7.5 a nm²", "face": "NiAl(110)", "about": "Part of a network of reactions for the thermal atomic layer deposition of NiAl on itself. The slab was cut from the crystal at rev-vdW-DF2's lattice (a = 2.881 Å), and is 6.2 Å thick, with its lowest 50% of atoms held and Al and Ni outermost. In rev-vdW-DF2 it had the lowest surface energy of 8 endings of 5 low-index faces that aren't polar, each in its smallest cell, at chemical potentials midway between those of the film's equilibria with its two neighbouring solids. In rev-vdW-DF2's tests of this slab with Cl, CO and an adatom, a finer k-mesh than the energies' moved an energy of adsorption by up to 0.02 eV (1.2%), a wider cell (where the site was the same) by 0.01 eV (1.1%), and more held layers by 0.04 eV (2.9%), where the percentages are of those energies' mean size.", "method": "Plane-wave PAW DFT in our DFT code. rev-vdW-DF2 made the structures and vibrations, from starts that learned potentials proposed, and r²SCAN+rVV10, optB88-vdW and RPBE are single points on those structures. optB88-vdW is close kin to rev-vdW-DF2, so their agreement shows little. RPBE has no dispersion, so it binds large fragments too weakly, to the slab and to each other. A star marks what is adsorbed. Energies are electronic, with no zero-point energy unless they say so. PET-MAD ran with D3 dispersion. The slab is Al32Ni32, with its lowest 32 atoms held, in a cell of 0.94 nm² by 25 Å, with a dipole correction. Its k-mesh is 2×2 shifted for structures and 3×3 for energies, which are extrapolated from a Gaussian smearing of 0.2 eV. Each energy had a search for lower electronic states. rev-vdW-DF2's also tested for a magnet, and the other methods have spin only where it found one. In a bond or a structure the slab's atoms are marked (s) and the layer's (l), and z is from the slab's highest atom under the layer alone. Atoms count as bonded within 1.22 times the sum of their covalent radii plus 0.1 Å, and hollows of different stacking aren't told apart. Wavenumbers are with the slab held still, so by the reduced mass the stretch of a bond to one of its atoms is too low, by up to about half where that atom is much the lighter. The layer is held still too, so the stretch of a heavy atom's bond to one of its light atoms can be several times too low. The layer's copies are spectators, and whatever the equation names is added to them. Every structure has that same count, which stay whole on the slab but are arranged anew, and its energy is taken against the layer alone, as its own search arranged it, which needn't be the lowest way. What is added can squeeze the spectators into the rest of a small cell, which can cost more than on a wide face at this coverage. Only a metal atom that is added, bare or in a complex, may bond to spectators, and not if one of its ligands is their like. Any other bond to one counts as another species, and so as another step. Whether such a layer would form, or last at a process's temperature, isn't tested here. Each reactant and product is at its lowest found, in a cell of its own with the whole layer. But AlI3* was sought by landing the free molecule, so a lower form may lie behind a barrier. A path may pass through such a form, and the values still count from the given one.", "the_layer_alone_in_rev-vdW-DF2": {"copies_by_their_bonds": {"Cl to 2 Al and 1 Ni": 7}}, "search": "The learned potential PET-MAD began 18 scans and 40 guesses with the bonds half made, tried tops in 96 further arrangements of the spectators, and refined the lowest. DFT tried 2 of its lowest paths, and a lower one may exist. Moves between sites, of the spectators too, are taken to be faster than the step.", "known_errors": ["Against 15 barriers of small molecules on Ru, Rh, Ir and NiAl, derived from measurements (three are those of functionals that match molecular beams, one of them RPBE), the mean absolute error was 0.41 eV (46% of the mean size) in rev-vdW-DF2, 0.50 (55%) in r²SCAN+rVV10, 0.35 (39%) in optB88-vdW and 0.16 (18%) in RPBE. On average rev-vdW-DF2 put the 7 from the gas 0.56 eV (77%) too low, the 5 splittings on the surface 0.29 eV (31%) too low and the 3 recombinations 0.28 eV (22%) too high. In rev-vdW-DF2, 29 differences between them of over 0.2 eV (0.87 on average) were 58% off, and 86% had the right sign. So rev-vdW-DF2 missed our pass mark (0.2 eV and 25%, with differences under 50% off and 85% right in sign). RPBE met it. Trends between faces are barely tested. No measured case had a halogen, a precursor or a large ligand, or was on Mo or a silicide.", "In all 26 whole reactions that were checked against tabulated enthalpies (of metal halides, carbonyls and RuO₄), all four methods put the way from the gaseous precursor to the film too far uphill, by a mean 1.6 to 1.9 eV a molecule (47% to 57% of the mean size). Their spread doesn't show this error, and how it's shared among the steps is unknown.", "That check is of clean faces. Among spectators only two values were checked, water's binding among O on Ru and CO's barrier to burning among O on Rh (with 0.44 of a layer, against the measured 0.5), and the mean absolute error was 0.18 eV (20% of the mean size) in rev-vdW-DF2, 0.33 (37%) in r²SCAN+rVV10, 0.18 (21%) in optB88-vdW and 0.27 (30%) in RPBE. These are too few for a pass.", "A lower arrangement may exist. A fragment that is no step's reactant has seldom had such a start.", "Of 161 random states and tops on covered faces, a search twice as long from another seed found one lower by over 0.1 eV for 29 (18%), by 1.12 eV at most, and only a higher one for 25. It found one for 1 of the 2 that had none.", "In 14 random cases with no spin in the narrower cells, VASP's r²SCAN+rVV10 gave the saddles' heights over their two ends within 0.008 eV of this program's on average (1.0% of their mean size), and 0.04 eV at worst."], "outcome": "The top is a saddle that was converged on DFT's forces, with a negative curvature along its mode. DFT relaxations from its two sides gave the structures before and after it. Those could stop at 0.05 eV/Å, so either may be a shelf and no true minimum.", "top_above_the_reactants_eV": {"covered": {"rev-vdW-DF2": 0.4, "r²SCAN+rVV10": 0.43, "optB88-vdW": 0.45, "RPBE": 0.51, "range": "0.11 eV, 25% of their mean size (0.05 eV without RPBE)"}, "clean": {"r²SCAN+rVV10": -0.22, "optB88-vdW": -0.05, "RPBE": -0.09}}, "top_above_the_free_molecule_eV": {"covered": {"rev-vdW-DF2": -0.8, "r²SCAN+rVV10": -0.93, "optB88-vdW": -0.86, "RPBE": 0.58, "range": "1.51 eV, 191% of their mean size (0.13 eV without RPBE)", "signs": "differ, but only by RPBE's"}, "clean": {"rev-vdW-DF2": -2.16, "r²SCAN+rVV10": -2.44, "optB88-vdW": -2.12, "RPBE": -0.92}}, "rise_of_the_top_from_the_clean_face_eV": {"r²SCAN+rVV10": 1.52, "optB88-vdW": 1.26, "RPBE": 1.5, "signs": "agree"}, "rates": {"about": "By transition-state theory, at kT/h over the highest in free energy of the top and the two sides, with no tunnelling, diffusion or count of equivalent paths. Where two fragments meet, a constant is per site, and is to be multiplied by both coverages. The adsorbate's atoms vibrate harmonically on a rigid slab, with imaginary modes and those under 50 cm⁻¹ raised to that, which understates the entropy of what is loosely bound. They leave out the layer's own vibrations and the entropy of its arrangements. The products apart have no energy here, so no rise to them is counted.", "°C": [200, 300, 400], "forward": {"rev-vdW-DF2_zero_point_change_to_the_top_eV": -0.01, "rev-vdW-DF2_prefactor_over_the_top_at_300_°C_per_s": "1.9e+12", "log10_rate_constant_per_s": {"rev-vdW-DF2": [8.1, 8.8, 9.4], "r²SCAN+rVV10": [7.8, 8.6, 9.2], "optB88-vdW": [7.5, 8.4, 9.0], "RPBE": [7.0, 7.9, 8.6], "range": [1.1, 0.9, 0.8], "range_without_RPBE": [0.6, 0.4, 0.4]}}, "from_the_gas": {"about": "Of an ideal gas that is trapped at every collision, and then either leaves or takes this step, on 15 sites a nm². It assumes a free way to where the path begins, which may be a ready hole in the layer, so the real chance may be orders of magnitude lower.", "collisions_per_site_and_s_at_10_Pa": [4000.0, 3600.0, 3400.0], "log10_chance_per_collision_if_the_way_in_is_free": {"rev-vdW-DF2": [0.0, 0.0, -0.1], "r²SCAN+rVV10": [0.0, 0.0, 0.0], "optB88-vdW": [0.0, 0.0, -0.1], "RPBE": [-12.1, -10.8, -9.9], "range": [12.1, 10.8, 9.9], "range_without_RPBE": [0.0, 0.0, 0.1]}}}, "in_rev-vdW-DF2": {"apart": {"AlI3*": "I to 1 Al and 1 Ni; Al to a spectator's Cl", "I*": "I to 2 Al and 1 Ni"}, "along_the_path": {"before": {"eV_against_the_top_on_the_structures_mesh": -0.21, "parting_Al1–I4_Å": 2.67, "bonded": "I to 1 Al; Al to a spectator's Cl"}, "top": {"eV_against_the_top_on_the_structures_mesh": 0.0, "parting_Al1–I4_Å": 2.95, "bonded": "I to 2 Al and 1 Ni; Al to a spectator's Cl (×2)"}, "after": {"eV_against_the_top_on_the_structures_mesh": -0.59, "parting_Al1–I4_Å": 4.35, "bonded": "I to 2 Al and 1 Ni; Al to a spectator's Cl (×2)"}}, "at_the_top": {"bonds_to_the_slab_Å": {"I4–Ni(s)": [2.68], "I4–Al(s)": [2.94, 3.18]}, "own_bonds_Å": {"Al1–I2": 2.5, "Al1–I3": 2.54, "Al1–I4": 2.95}, "bader_charge_e": 0.35, "bader_charges_e": {"Al1": 2.1, "I2": -0.65, "I3": -0.64, "I4": -0.46}, "work_function_eV": {"the_layer_alone": 5.04, "with_it": 5.64}, "wavenumbers_cm-1": "10 24 26 48 56 58 84 96 101 205 298 366", "to_the_nearest_spectators_Å": ["Al1–Cl(l) 2.28", "Al1–Cl(l) 2.61", "I4–Cl(l) 3.74"], "structure_Å": "Al1 0.00 0.00 3.69; I2 -1.74 0.50 5.41; I3 2.24 -0.41 4.82; I4 1.29 2.28 2.32; Al(s) 3.18 2.96 -0.14; Al(s) 1.48 0.59 -0.08; Ni(s) 0.71 2.96 -0.21; Cl(l) -0.19 -1.96 2.53; Cl(l) -1.75 0.82 1.94; Cl(l) 4.71 3.65 1.67"}}, "notes": ["AlI3* is bound differently on the clean face (Al to 2 Al and 1 Ni; I to 1 Al (×2); I to 1 Ni), so the two faces' values are of unlike states.", "On the clean face, the Al–I distance is already 3.45 Å in the minimum before the saddle, which is past what counts as a bond. ", "The two faces' tops are bound in unlike ways, so their difference includes a change of path.", "Where a top lies below the reactants or the products, the barrier is only the rise to the higher of those."], "doubts": ["The barrier to getting through the layer from the gas has no estimate here, and may be what limits this step.", "Some of these results are doubtful; see the notes after them."], "notes_on_the_results": {"doubts": ["On PET-MAD 8 of 56 starts of AlI3* broke up, so it may split where it reaches the slab, as most of those starts put it in a ready hole in the layer. Its state is only the lowest that stayed whole.", "On PET-MAD 35 of 112 starts of AlI3* on the clean face broke up, so it may split as it lands. Its state is only the lowest that stayed whole.", "On a rigid slab the saddle has no imaginary mode, so its lowest one is left out of the rates."]}, "run_times": ["a search for a fragment's layers with the learned potential PET-MAD (80 atoms): 1,263 s on 16 vCPUs (AMD EPYC).", "anneals by molecular dynamics, and relaxations with a learned potential, and not DFT (71 atoms): 109 s on one shared H100.", "relaxations with a learned potential, and not DFT (71 atoms): 2 s on one shared H100.", "rev-vdW-DF2 relaxation of a slab in our DFT code, 4 runs (71 atoms): 41 to 51 s each on 16 vCPUs (AMD EPYC).", "rev-vdW-DF2 single point on a slab in our DFT code, with a search for lower electronic states, 4 runs (71 to 75 atoms): 23 to 385 s each on 16 vCPUs (AMD EPYC).", "a search for a fragment's poses with the learned potential PET-MAD (68 atoms): 404 s on 16 vCPUs (AMD EPYC).", "a search for a step's saddles with the learned potential PET-MAD, 2 runs (68 to 75 atoms): 650 to 1,588 s each on 16 vCPUs (AMD EPYC).", "a search for a fragment's poses among spectators with the learned potential PET-MAD (75 atoms): 532 s on 16 vCPUs (Intel Xeon).", "rev-vdW-DF2 search for a saddle and its ends in our DFT code, with the learned potential PET-MAD choosing the steps (75 atoms): 551 s on 16 vCPUs (Intel Xeon).", "r²SCAN+rVV10 single point on a slab in our DFT code, with a search for lower electronic states, 2 runs (71 to 75 atoms): 175 to 231 s each on 16 vCPUs (Intel Xeon).", "optB88-vdW single point on a slab in our DFT code, with a search for lower electronic states, 2 runs (71 to 75 atoms): 67 to 79 s each on 16 vCPUs (Intel Xeon).", "RPBE single point on a slab in our DFT code, with a search for lower electronic states, 2 runs (71 to 75 atoms): 24 to 55 s each on 16 vCPUs (AMD EPYC, Intel Xeon).", "rev-vdW-DF2 force constants of an adsorbate by finite differences in our DFT code (75 atoms): 173 s on 16 vCPUs (AMD EPYC)."]}